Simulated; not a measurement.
{"formula": "Sb3Se4", "space_group": "R-3m", "property": "surface energy and work function", "of": {"face": "(0 0 0 1)", "termination": "Se, with Sb at 1.39 Å beneath it as cut"}, "method": {"name": "r²SCAN+rVV10 on a slab", "program": "dft", "known_error": "In our r²SCAN tests, work functions were 0.2 eV too low on average and up to 0.7 (37 faces of 16 crystals), and five elements' mean surface energies within 21% of measurement; compounds' are untested."}, "notes": ["The surface stress is rough: in our test on one face of a metal, it went from 0.8 to 1.9 N/m with the mesh and the thickness.", "Layers, chains or molecules can stay where the learned potential left them, with forces under the limit, so the outer atoms' moves are unsure.", "The cut breaks no bond between nearest neighbours.", "The slab is bare and stoichiometric. A learned potential (PET-OMat) chose its cut and starting positions, from which r²SCAN+rVV10 relaxed it. A reconstruction may have been missed, and no other thickness was tried.", "The values leave out spin–orbit coupling."], "structure": {"cell": {"a": 4.199, "c": 37.201}, "sites": [["Sb", "3a", 0, 0, 0], ["Sb", "6c", 0, 0, 0.4272], ["Se", "6c", 0, 0, 0.1311], ["Se", "6c", 0, 0, 0.2902]], "relaxed_in": "r²SCAN+rVV10", "starting_structure": "a guess, made by putting other elements into another crystal's structure, and relaxing or resizing it with learned potentials", "slab": {"atoms": 7, "thickness_A": 12.4, "surface_cell": {"a": 4.2, "b": 4.2, "gamma": 120.0}}}, "values": {"surface_energy_J_per_m2": 0.16, "cleavage_energy_meV_per_A2": 20.2, "work_function_eV": 4.6, "tensile_surface_stress_averaged_over_directions_N_per_m": 0.3, "outer_atoms_move_out_from_slab_middle_A": {"Se": 0.01}}, "ground_state": {"method": "r²SCAN+rVV10", "program": "dft", "energy_above_hull_meV_per_atom": 103, "magnetic_order": "none"}, "run_times": {"this_property": ["The learned potential PET-OMat, first guess at the structure, which DFT may not use (7 atoms): 10 s on 4 vCPUs (Intel Xeon).", "The learned potential PET-OMat, screening and relaxations of candidate slabs, 3 runs (at most 112 atoms): from 61 s (1 face) to 3.4 min (15 faces) on 16 vCPUs (AMD EPYC), summing to 5.5 min.", "r²SCAN+rVV10 relaxation in a fixed cell, 4 runs (cell with vacuum): from 7 s (7 atoms, 81 k-points, 6 steps) to 1.7 min (28 atoms, 27 k-points, 10 steps) on 16 vCPUs (AMD EPYC), summing to 4.5 min.", "r²SCAN+rVV10 single point (7 atoms, 169 k-points, cell with vacuum): 8 s on 4 vCPUs (AMD EPYC).", "r²SCAN+rVV10 single point, 6 runs: from 16 s (7 atoms, 1,014 k-points) to 52 s (28 atoms, 65 k-points, cell with vacuum) on 16 vCPUs (AMD EPYC), summing to 3.2 min.", "Together these used 3.6 vCPU-hours.", "These runs were for 4 cuts of its faces together."]}}